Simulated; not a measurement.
{"formula": "Rb3LaAc2S6", "space_group": "C2/m", "property": "spin–orbit splittings at the band edges", "method": {"name": "r²SCAN with spin–orbit coupling", "program": "dft", "known_error": "In our tests on 11 semiconductors with no atom heavier than tellurium, r²SCAN's split-off energies were typically 5% under the measured ones (in Carrier and Wei, arXiv:cond-mat/0403409), while its gaps are usually too narrow, and its spin splittings have had only one test against measurement (Sakano et al., arXiv:1205.3005)."}, "notes": ["The bands, and so the gap, were made self-consistent with spin–orbit coupling, with no atom moved.", "The crystal has an inversion, which with time reversal keeps every level twofold, so no band's spins are split.", "Coordinates of k are in the reciprocal axes of the conventional cell.", "The remaining notes are on the crystal's structure and ground state.", "The gap in r²SCAN+rVV10 is typically 20 to 30% too narrow, by our tests."], "structure": {"cell": {"a": 19.814, "b": 4.389, "c": 9.153, "beta": 106.6}, "sites": [["Rb", "2a", 0, 0, 0], ["Rb", "4i", 0.3334, 0, 0.6662], ["La", "2c", 0, 0, 0.5], ["Ac", "4i", 0.3346, 0, 0.169], ["S", "4i", 0.1539, 0, 0.6028], ["S", "4i", 0.1759, 0, 0.0602], ["S", "4i", 0.4918, 0, 0.2822]], "relaxed_in": "r²SCAN+rVV10", "starting_structure": "a calculated one from the Alexandria database"}, "values": {"r²SCAN_gap_without_the_coupling_eV": 3.12, "r²SCAN_gap_with_the_coupling_eV": 3.06, "valence_top_at": "Γ", "conduction_bottom_at": "zone-boundary point k = (1, 0, 0)", "valence_spin_splitting_meV": 0, "valence_spin_splitting_coefficient_α_eV_Å": 0, "conduction_spin_splitting_meV": 0, "conduction_spin_splitting_coefficient_α_eV_Å": 0}, "ground_state": {"method": "r²SCAN+rVV10", "program": "dft", "energy_above_hull_meV_per_atom": 3, "magnetic_order": "none"}, "notes_on_the_results": {"notes": ["Without the coupling, neither edge is a threefold level that lies clear of the other bands, so no split-off energy is given."]}, "run_times": {"this_property": ["r²SCAN single point, 2 runs (12 atoms): 14 s (24 k-points) and 41 s (108 k-points) on 4 vCPUs (Intel Xeon).", "r²SCAN single point with band energies (12 atoms, 24 k-points, bands at 65 k-points): 8 s on 16 vCPUs (AMD EPYC).", "r²SCAN single point with band energies, 2 runs (12 atoms, 24 k-points): 19 s (bands at 11 k-points) and 31 s (bands at 33 k-points) on 4 vCPUs (Intel Xeon).", "r²SCAN+SOC single point with band energies (12 atoms, 24 k-points, with a search for the band edges over many further k-points): 8.1 min on 16 vCPUs (Intel Xeon).", "Together these used 2.3 vCPU-hours."]}}